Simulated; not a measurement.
{"material": "amorphous SiO₂/largely crystalline HfO₂ with an oxide layer of 75% Zr and 25% Na", "family": "dipole layers between amorphous silica and largely crystalline hafnia", "design": {"dopant": "Zr", "codopant": "Na", "share": 25}, "added_cations_1e14_per_cm2": {"Na": 1.81, "Zr": 5.44}, "method": "Learned potentials made this structure. NEP89 quenched the two films, and PET-MAD relaxed them, and then, with every mass set to 25 u, melted the middle of the stack at 5000 K, held it at 3200 K for 4.5 ps, cooled it to 1400 K in 9 ps and then to 100 K, and relaxed it. r²SCAN at 500 eV (PAW, Γ point, dipole correction) then relaxed it for up to 12 steps, towards 0.12 eV/Å. Atoms tagged 0 stayed where the potentials put them, and those tagged 2 moved as one body. The undoped stacks' and crystalline oxides' values were calculated beforehand in the DFT code, with the same PAW files. A threshold shift is the vacuum step of a blank, which is the same stack with a layer of HfO₂, less this stack's.", "check_against_measurements": "This method missed its check: for six elements, differences between mean shifts were 0.32 V off, where 0.25 was allowed and predicting no change gives 0.44. That supports a large change's direction, and not its size. The other quantities are unchecked. No measured shift was compared for Na. No measured shift was compared for Zr.", "limits": "There is no silicon channel, gate metal or fixed charge, and the layer was put at the interface by hand. The potentials have no explicit long-range electrostatics. PET-MAD's energies favour large dipoles more than r²SCAN's do, so it probably exaggerates differences between layers. The slab's free faces can set its gap. The melt's height is fixed by an assumed volume for each oxide, which the added thickness mostly repeats.", "note": "This is one small glass. Its step scatters from glass to glass by 0.6 to 1.2 V, depending on the layer, so only the mean of many is a prediction. A state's shares are as the DFT code divides it among the atoms, and another division would give other shares.", "zero_of_the_shifts": "The blank only adds HfO₂ to HfO₂, which should shift nothing, yet its vacuum step lies 0.26 ± 0.05 V from that of the stack with no layer, for an unknown cause. So the zero of these shifts is unsure by about that much, and those from the blank were mostly more negative than the measured ones.", "threshold_shift_of_all_cells_V": {"mean": -0.462, "standard_error": 0.076, "cells": 128, "mean_from_the_stack_with_no_layer": -0.198}, "r2SCAN": {"vacuum_step_hafnia_less_silica_eV": -0.984, "slab_gap_eV": 3.562, "highest_filled_state_shares": {"O": 0.95, "Si": 0.0, "Hf": 0.05, "Zr": 0.0, "Na": 0.0}, "lowest_empty_state_shares": {"O": 0.33, "Si": 0.02, "Hf": 0.02, "Zr": 0.63, "Na": 0.0}, "threshold_shift_V": -0.106, "largest_force_left_eV_per_angstrom": 0.117, "dopants": {"Na": {"effective_coordination_number": 4.48, "oxygen_bond_angstrom": 2.459, "share_of_its_oxygens_on_Si": 0.9, "share_of_its_oxygens_on_Hf": 0.1}, "Zr": {"effective_coordination_number": 4.88, "oxygen_bond_angstrom": 2.053, "share_of_its_oxygens_on_Si": 0.46, "share_of_its_oxygens_on_Hf": 0.5}}, "Si_O_Si_bridges": 43, "oxygens_on_one_Si": 11, "O_O_bonds": 0}, "structure_from_the_learned_potentials": {"cell_angstrom": [10.5, 10.5, 29.0], "elements": "O O O Si O O Si Si O O O O O O Si O O Si Si O O O Si O O Si Si Si Si O O O Si Si O O O O O O O O O Si O Si O O O O O O Si Si Si O Si O Si O Si O O Si O Si Si O O O O O O O Hf Hf O O O Hf O O O Hf O Hf Hf O O O O Hf O Hf O O Hf O Hf O Hf O O Hf O Hf O O O O O O Hf O O O O Hf Hf Hf O O O O O Hf O Hf O O O Hf Hf Hf O O Hf O Hf O O O O O O O O O Zr O Zr Zr O Na O Zr O Zr Na O O O O Zr O", "tags": "010101000100110001111001111100000010100001110011001100111000000011110011212111122111122221111111211112222122122221112211222111121211211221221121111111111111111111111", "positions_angstrom": [[1.491, 1.993, 8.751], [2.273, 4.318, 10.01], [9.067, 2.102, 5.246], [1.588, 9.311, 11.226], [9.126, 8.83, 7.403], [2.487, 5.241, 12.411], [10.117, 4.784, 8.127], [3.852, 3.66, 6.415], [1.049, 8.034, 7.47], [5.24, 8.496, 10.101], [8.272, 7.332, 5.403], [5.706, 0.946, 7.973], [7.332, 2.145, 9.677], [0.167, 10.173, 8.918], [5.2, 6.271, 7.029], [8.322, 10.027, 5.208], [3.523, 3.583, 7.975], [0.579, 1.012, 9.704], [3.227, 5.171, 10.977], [0.166, 3.792, 12.178], [7.813, 7.994, 11.05], [2.605, 4.09, 5.502], [10.39, 8.672, 8.406], [1.382, 0.426, 11.009], [9.56, 6.238, 11.759], [8.41, 2.286, 10.883], [6.57, 9.106, 10.836], [9.715, 4.704, 11.256], [1.323, 4.971, 5.877], [8.034, 4.657, 5.599], [4.728, 7.453, 6.023], [4.507, 6.543, 8.477], [7.152, 0.854, 8.724], [3.943, 8.838, 6.319], [2.372, 8.653, 9.968], [4.949, 4.838, 6.325], [10.156, 4.775, 9.706], [9.481, 3.463, 7.423], [6.614, 1.457, 5.527], [8.233, 0.871, 7.505], [0.058, 4.29, 5.137], [7.249, 10.097, 9.728], [3.531, 2.902, 12.943], [3.839, 7.968, 9.324], [1.112, 4.947, 7.505], [1.286, 8.006, 5.857], [9.831, 1.893, 10.182], [3.605, 2.133, 10.275], [4.82, 10.1, 5.892], [6.773, 6.34, 7.29], [8.294, 3.905, 11.225], [9.97, 7.624, 9.539], [9.26, 3.594, 5.806], [5.319, 1.043, 6.382], [2.707, 2.971, 9.197], [1.445, 6.939, 14.266], [4.425, 2.729, 11.537], [9.29, 6.03, 7.488], [9.034, 8.709, 5.779], [0.013, 8.662, 5.129], [8.076, 6.075, 6.406], [2.578, 8.879, 5.469], [1.52, 6.485, 5.38], [8.101, 0.973, 5.882], [6.279, 9.712, 12.31], [1.974, 5.808, 15.288], [9.432, 7.702, 11.051], [0.037, 8.742, 11.684], [3.565, 8.89, 7.898], [4.25, 2.17, 5.986], [5.7, 1.918, 11.909], [8.306, 1.411, 12.221], [6.958, 5.412, 23.164], [7.453, 3.7, 19.99], [4.245, 5.65, 23.264], [4.253, 10.288, 19.409], [4.453, 6.138, 17.721], [0.534, 10.425, 19.84], [4.668, 4.34, 11.142], [4.362, 1.747, 23.304], [8.269, 0.298, 23.306], [6.071, 0.555, 19.774], [6.908, 2.11, 17.265], [9.646, 9.135, 19.627], [6.455, 2.767, 14.405], [7.027, 7.34, 22.478], [1.463, 3.606, 21.695], [5.324, 7.362, 23.697], [0.043, 3.53, 23.284], [9.84, 8.162, 17.862], [3.334, 8.988, 15.214], [7.571, 3.446, 16.051], [1.281, 4.357, 15.059], [4.535, 6.552, 19.618], [8.383, 1.268, 20.887], [1.74, 3.56, 19.713], [9.62, 9.12, 23.099], [5.58, 8.135, 16.33], [6.492, 6.368, 17.011], [3.877, 2.695, 15.838], [7.774, 1.494, 18.919], [8.086, 8.098, 23.871], [8.372, 6.223, 21.333], [9.236, 5.149, 22.858], [5.753, 1.996, 21.871], [1.106, 1.843, 19.061], [2.776, 2.156, 22.222], [4.956, 5.437, 21.449], [8.159, 10.055, 18.344], [2.391, 5.062, 22.701], [3.04, 0.039, 23.463], [8.545, 9.053, 21.389], [6.447, 3.918, 21.716], [4.021, 10.369, 17.367], [3.394, 9.504, 21.153], [7.836, 4.828, 17.477], [10.319, 6.809, 23.344], [4.235, 8.976, 22.933], [8.44, 9.128, 16.516], [3.549, 8.093, 17.062], [4.693, 3.697, 23.778], [5.553, 0.057, 23.424], [8.081, 3.337, 22.762], [2.427, 8.995, 12.554], [2.057, 8.578, 18.164], [8.503, 5.364, 19.386], [7.993, 7.301, 16.092], [9.447, 1.842, 22.641], [5.011, 7.468, 13.363], [0.268, 0.392, 23.251], [2.556, 6.506, 20.066], [5.407, 9.004, 14.535], [6.889, 0.157, 21.798], [0.964, 6.869, 18.552], [0.06, 7.464, 20.239], [2.939, 7.39, 23.159], [1.749, 0.26, 21.73], [2.797, 1.052, 19.826], [1.355, 6.867, 21.952], [5.86, 8.811, 21.53], [0.388, 1.92, 21.175], [0.072, 5.111, 21.332], [0.897, 8.836, 22.067], [1.703, 1.438, 17.13], [9.692, 1.882, 18.064], [4.609, 8.361, 18.954], [2.014, 6.429, 16.761], [7.249, 9.968, 14.914], [6.746, 0.988, 13.397], [4.81, 0.458, 14.37], [3.287, 0.762, 15.745], [3.115, 7.164, 13.061], [6.114, 4.937, 15.617], [0.702, 9.046, 14.168], [3.566, 6.732, 10.756], [10.471, 1.491, 16.067], [6.742, 6.5, 19.089], [4.708, 3.877, 14.643], [6.322, 5.792, 10.156], [9.954, 10.134, 15.706], [9.261, 2.816, 15.259], [3.545, 5.619, 14.781], [1.445, 1.496, 14.491], [1.531, 3.262, 13.46], [10.206, 5.334, 18.483]]}, "structure_after_r2SCAN": {"cell_angstrom": [10.5, 10.5, 29.0], "elements": "O O O Si O O Si Si O O O O O O Si O O Si Si O O O Si O O Si Si Si Si O O O Si Si O O O O O O O O O Si O Si O O O O O O Si Si Si O Si O Si O Si O O Si O Si Si O O O O O O O Hf Hf O O O Hf O O O Hf O Hf Hf O O O O Hf O Hf O O Hf O Hf O Hf O O Hf O Hf O O O O O O Hf O O O O Hf Hf Hf O O O O O Hf O Hf O O O Hf Hf Hf O O Hf O Hf O O O O O O O O O Zr O Zr Zr O Na O Zr O Zr Na O O O O Zr O", "tags": "010101000100110001111001111100000010100001110011001100111000000011110011212111122111122221111111211112222122122221112211222111121211211221221121111111111111111111111", "positions_angstrom": [[1.491, 1.993, 8.751], [2.259, 4.317, 10.0], [9.067, 2.102, 5.246], [1.612, 9.348, 11.224], [9.126, 8.83, 7.403], [2.486, 5.316, 12.372], [10.117, 4.784, 8.127], [3.852, 3.66, 6.415], [1.049, 8.034, 7.47], [5.271, 8.492, 10.117], [8.272, 7.332, 5.403], [5.706, 0.946, 7.973], [7.336, 2.156, 9.656], [0.165, 10.177, 8.906], [5.2, 6.271, 7.029], [8.322, 10.027, 5.208], [3.523, 3.583, 7.975], [0.57, 1.019, 9.691], [3.21, 5.208, 10.931], [0.218, 3.846, 12.183], [7.834, 8.044, 11.1], [2.605, 4.09, 5.502], [10.39, 8.672, 8.406], [1.365, 0.452, 11.001], [9.564, 6.257, 11.761], [8.431, 2.307, 10.846], [6.59, 9.146, 10.852], [9.737, 4.722, 11.262], [1.323, 4.971, 5.877], [8.034, 4.657, 5.599], [4.728, 7.453, 6.023], [4.507, 6.543, 8.477], [7.152, 0.854, 8.724], [3.943, 8.838, 6.319], [2.389, 8.703, 9.958], [4.949, 4.838, 6.325], [10.158, 4.799, 9.704], [9.481, 3.463, 7.423], [6.614, 1.457, 5.527], [8.233, 0.871, 7.505], [0.058, 4.29, 5.137], [7.266, 10.094, 9.712], [3.61, 3.019, 12.934], [3.847, 7.988, 9.329], [1.112, 4.947, 7.505], [1.286, 8.006, 5.857], [9.838, 1.937, 10.115], [3.641, 2.168, 10.292], [4.82, 10.1, 5.892], [6.773, 6.34, 7.29], [8.327, 3.908, 11.236], [9.958, 7.642, 9.549], [9.26, 3.594, 5.806], [5.319, 1.043, 6.382], [2.714, 2.965, 9.202], [1.6, 7.064, 14.296], [4.48, 2.812, 11.528], [9.29, 6.03, 7.488], [9.034, 8.709, 5.779], [0.013, 8.662, 5.129], [8.076, 6.075, 6.406], [2.578, 8.879, 5.469], [1.52, 6.485, 5.38], [8.101, 0.973, 5.882], [6.296, 9.811, 12.294], [2.158, 5.928, 15.304], [9.45, 7.728, 11.073], [0.083, 8.749, 11.689], [3.565, 8.89, 7.898], [4.25, 2.17, 5.986], [5.803, 2.087, 11.914], [8.392, 1.393, 12.156], [7.251, 5.639, 23.104], [7.724, 3.912, 19.914], [4.539, 5.876, 23.204], [4.531, 10.517, 19.343], [4.694, 6.312, 17.705], [0.803, 10.649, 19.789], [4.668, 4.421, 11.076], [4.656, 1.974, 23.244], [8.563, 0.525, 23.246], [6.347, 0.787, 19.707], [7.188, 2.316, 17.189], [9.916, 9.366, 19.561], [6.69, 2.908, 14.367], [7.32, 7.567, 22.418], [1.757, 3.832, 21.635], [5.617, 7.589, 23.637], [0.337, 3.756, 23.224], [10.049, 8.348, 17.81], [3.491, 9.181, 15.171], [7.818, 3.65, 15.967], [1.398, 4.509, 15.115], [4.812, 6.776, 19.574], [8.674, 1.499, 20.826], [2.04, 3.79, 19.648], [9.913, 9.347, 23.04], [5.734, 8.241, 16.197], [6.698, 6.528, 16.931], [4.104, 2.858, 15.808], [8.034, 1.749, 18.877], [8.379, 8.325, 23.811], [8.666, 6.449, 21.273], [9.529, 5.376, 22.798], [6.046, 2.223, 21.811], [1.381, 2.077, 19.019], [3.07, 2.383, 22.162], [5.249, 5.663, 21.39], [8.428, 10.299, 18.299], [2.685, 5.289, 22.641], [3.334, 0.265, 23.404], [8.838, 9.28, 21.329], [6.741, 4.145, 21.656], [4.255, 10.556, 17.307], [3.689, 9.741, 21.089], [8.064, 5.024, 17.402], [10.612, 7.036, 23.284], [4.528, 9.203, 22.874], [8.64, 9.314, 16.501], [3.756, 8.289, 17.024], [4.986, 3.924, 23.719], [5.847, 0.284, 23.364], [8.374, 3.563, 22.702], [2.492, 9.061, 12.531], [2.244, 8.781, 18.092], [8.738, 5.608, 19.308], [8.186, 7.5, 16.047], [9.74, 2.068, 22.581], [5.081, 7.573, 13.276], [0.561, 0.619, 23.191], [2.827, 6.733, 20.015], [5.516, 9.139, 14.429], [7.183, 0.383, 21.738], [1.218, 7.05, 18.531], [0.326, 7.697, 20.183], [3.232, 7.617, 23.1], [2.042, 0.487, 21.67], [3.082, 1.279, 19.757], [1.649, 7.094, 21.892], [6.154, 9.038, 21.471], [0.678, 2.153, 21.11], [0.371, 5.342, 21.278], [1.191, 9.063, 22.007], [1.924, 1.606, 17.088], [9.954, 2.128, 18.041], [4.834, 8.58, 18.879], [2.296, 6.576, 16.756], [7.373, 10.104, 14.853], [6.871, 1.111, 13.409], [4.965, 0.626, 14.314], [3.455, 0.933, 15.711], [3.196, 7.227, 13.012], [6.308, 5.094, 15.538], [0.881, 9.185, 14.204], [3.544, 6.77, 10.7], [10.664, 1.675, 16.062], [6.991, 6.738, 19.012], [4.924, 3.989, 14.575], [6.231, 6.008, 10.193], [10.113, 10.331, 15.663], [9.497, 2.986, 15.168], [3.68, 5.685, 14.684], [1.631, 1.665, 14.492], [1.618, 3.435, 13.487], [10.437, 5.542, 18.41]]}, "run_times": ["melt and quench of 2 cells with the learned potential PET-MAD, 64 runs (165 atoms): 2,110 to 6,546 s each on 4 vCPUs (AMD EPYC, Intel Xeon).", "r²SCAN relaxation, 128 runs (165 atoms): 109 to 1,124 s each on 16 vCPUs (AMD EPYC, Intel Xeon).", "HSE06 single point, 4 runs (165 atoms): 453 to 757 s each on 16 vCPUs (AMD EPYC)."]}